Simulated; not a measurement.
{"formula": "HoCuSb2", "space_group": "P4/nmm", "property": "plasma frequency and Fermi velocity", "method": {"name": "r²SCAN", "program": "Our DFT code and BoltzTraP2 26.3.1", "known_error": "In our tests on 28 metals, its plasma frequencies missed the measured ones by 13% in the median and were mostly too high, most of all in the magnets Fe and FeSn, at 1.7 and 2.6 times the measured."}, "notes": ["BoltzTraP2 interpolated the bands from 720 irreducible k-points. The sums over the Fermi surface are at 300 K, without spin–orbit coupling. The plasma frequency is Drude's, unscreened. All electrons are taken to have one mean free path λ, which isn't calculated. Correlations that make electrons heavier are left out.", "The remaining notes are on the crystal's structure and ground state.", "Ho is calculated as trivalent, with its 4f electrons held in the core, so their moment and levels are left out. Its PAW file is pslibrary's, regenerated with an added f projector that was set by agreement with VASP.", "The ground state's values with spin–orbit coupling are our DFT code's without it, plus the changes that VASP finds in r²SCAN, since our DFT code can't add it with our PAW files that hold 4f electrons in the core."], "structure": {"origin_choice": 2, "cell": {"a": 4.243, "c": 9.991}, "sites": [["Ho", "2c", 0.25, 0.25, 0.2518], ["Cu", "2a", 0.75, 0.25, 0], ["Sb", "2b", 0.75, 0.25, 0.5], ["Sb", "2c", 0.25, 0.25, 0.8404]], "relaxed_in": "r²SCAN", "starting_structure": "a calculated one from the Materials Project"}, "values": {"plasma_frequency_eV": 5.07, "rms_fermi_velocity_1e5_m_per_s": 8.72, "resistivity_times_mean_free_path_1e-16_ohm_m2": 19.3, "lowest_plasma_frequency_eV": 2.33, "highest_plasma_frequency_eV": 5.99, "resistivity_times_mean_free_path_along_best_axis_1e-16_ohm_m2": 14.5, "resistivity_times_mean_free_path_along_worst_axis_1e-16_ohm_m2": 58.1}, "ground_state": {"method": "r²SCAN", "program": "our DFT code", "energy_above_hull_meV_per_atom": 3, "magnetic_order_without_4f_moments": "none"}, "notes_on_the_results": {"notes": ["The plasma frequency is 5.99 eV in the ab plane and 2.33 along c, with a root mean square of 5.07. On their own k-mesh, these sums have 0.29 states per eV and atom at the Fermi level.", "The resistivity times λ is 14.5 × 10⁻¹⁶ Ω m² in the ab plane and 58.1 along c, with a harmonic mean of 19.3."]}, "run_times": {"this_property": ["Our DFT code, r²SCAN single point with band energies, 2 runs (8 atoms, 256 k-points): 14 s (bands at 50 k-points) and 20 s (bands at 126 k-points) on 4 vCPUs (AMD EPYC).", "Our DFT code, r²SCAN single point with band energies, 5 runs (8 atoms, 256 k-points): from 9 s (bands at 288 k-points) to 20 s (bands at 720 k-points) on 16 vCPUs (AMD EPYC), summing to 83 s.", "BoltzTraP2, band interpolation and Boltzmann transport, 4 runs (8 atoms, 5 bands): from 9 s (288 irreducible k-points) to 12 s (720 irreducible k-points) on 4 vCPUs (AMD EPYC), summing to 41 s.", "Together these used 27 vCPU-minutes."]}}